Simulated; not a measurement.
{"formula": "RbCuCl3", "space_group": "C2/c", "property": "magnetic ground state among collinear orders", "method": {"name": "r²SCAN+rVV10", "program": "dft", "known_error": "On insulators without a U in our tests, it told rightly whether a magnet has a net moment or is an antiferromagnet in 124 of 135, missed measured ordered moments by 0.4 μB on average, and gave an order to 9 of 22 that really have none. Its competing phases and elements may have used one too. Put on one zero, their energies agreed within 0.13 meV per atom in nine of ten, but about one magnetic run in fifty ended in another state."}, "notes": ["The moments are spins alone, and a site's is that within a sphere whose radius is about 0.4 of its atom's shortest bond.", "A label such as Cu1 counts that element's sites, in the structure's order.", "A real form can lie above another if it is made at high pressure or temperature. DFT can also misrank two forms, as r²SCAN puts rutile above anatase, and hcp Co above bcc.", "Without a U, the gap in r²SCAN+rVV10 of a compound with moments on an open d shell can be several times too narrow."], "caution": "Some of these results are doubtful; see the notes after them.", "structure": {"cell": {"a": 11.945, "b": 6.84, "c": 12.099, "beta": 90.53}, "sites": [["Rb", "8f", 0.1669, 0.4795, 0.3733], ["Cu", "4a", 0, 0, 0], ["Cu", "4e", 0, 0.9571, 0.25], ["Cl", "8f", 0.0745, 0.2025, 0.1377], ["Cl", "8f", 0.0847, 0.2764, 0.6434], ["Cl", "8f", 0.1645, 0.0181, 0.9052]], "relaxed_in": "r²SCAN+rVV10", "starting_structure": "a calculated one from the Materials Project"}, "values": {"magnetic_order": "antiferromagnetic", "kind_of_order_is_decided_in_this_method": true, "net_moment_μB_per_formula_unit": 0.0, "site_moments_μB": {"Cu1": [0.58, -0.58], "Cu2": [0.58, -0.58], "Cl1": [0.15, -0.15], "Cl2": [0.09, -0.09], "Cl3": [0.09, -0.09]}, "list_of_orders": [{"order": "the ground state's order (spins opposed in none of the Cu1–Cu2 pairs at 3.04 Å, none of the Cu1–Cu1 pairs at 6.05 Å, all at 6.84 Å and half at 6.88 Å)", "energy_meV_per_magnetic_atom": -6.3}, {"order": "spins opposed in none of the Cu1–Cu2 pairs at 3.04 Å, none of the Cu1–Cu1 pairs at 6.05 Å, none at 6.84 Å and all at 6.88 Å", "energy_meV_per_magnetic_atom": -5.5}, {"order": "parallel spins", "energy_meV_per_magnetic_atom": 0}, {"order": "spins opposed in all of the Cu1–Cu2 pairs at 3.04 Å, none of the Cu1–Cu1 pairs at 6.05 Å, all at 6.84 Å and half at 6.88 Å", "energy_meV_per_magnetic_atom": 3.2}]}, "ground_state": {"method": "r²SCAN+rVV10", "program": "dft", "energy_above_hull_meV_per_atom": 15}, "notes_on_the_results": {"notes": ["By their coarse meshes of k-points, the list's energies can be several meV off.", "The crystal lies 15 meV per atom above another structure of this formula, one from the Materials Project in space group I4/mcm.", "Spins are parallel out to 6.08 Å, and opposed in all of the Cu1–Cu1 pairs at 6.84 Å and in all of the Cu2–Cu2 pairs at 6.84 Å. The spins form alternating (110) layers, 5.9 Å apart.", "This is the lowest state found from 11 collinear starts. The list's distances and energies, per Cu, are from rougher runs with fewer k-points, on the structure relaxed from parallel spins. With the full k-points, and relaxed only where that promised a gain, this state lies 6.3 meV per Cu below parallel spins. Relaxing this order promised next to no gain, so its structure is the one to which the parallel start relaxed. The list leaves out further states, from +1.3 up."]}}